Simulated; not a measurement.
{"formula": "Zr2Pd4ZnAl", "space_group": "P-3m1", "property": "plasma frequency and Fermi velocity", "method": {"name": "r²SCAN", "program": "The DFT code and BoltzTraP2 26.3.1", "known_error": "In our tests on 28 metals, its plasma frequencies missed the measured ones by 13% in the median and were mostly too high, most of all in the magnets Fe and FeSn, at 1.7 and 2.6 times the measured."}, "notes": ["BoltzTraP2 interpolated the bands from 192 irreducible k-points. The sums over the Fermi surface are at 300 K, without spin–orbit coupling. The plasma frequency is Drude's, unscreened. All electrons are taken to have one mean free path λ, which isn't calculated. Correlations that make electrons heavier are left out."], "structure": {"cell": {"a": 4.282, "c": 8.573}, "sites": [["Zr", "2d", "1/3", "2/3", 0.2493], ["Pd", "2d", "1/3", "2/3", 0.586], ["Pd", "2d", "1/3", "2/3", 0.9128], ["Zn", "1a", 0, 0, 0], ["Al", "1b", 0, 0, 0.5]], "relaxed_in": "r²SCAN", "starting_structure": "a calculated one from the Open Quantum Materials Database"}, "values": {"plasma_frequency_eV": 4.41, "rms_fermi_velocity_1e5_m_per_s": 4.53, "resistivity_times_mean_free_path_1e-16_ohm_m2": 12.4, "lowest_plasma_frequency_eV": 3.93, "highest_plasma_frequency_eV": 4.63, "resistivity_times_mean_free_path_along_best_axis_1e-16_ohm_m2": 11.6, "resistivity_times_mean_free_path_along_worst_axis_1e-16_ohm_m2": 14.2}, "ground_state": {"method": "r²SCAN", "program": "dft", "energy_above_hull_meV_per_atom": 15, "magnetic_order": "none"}, "notes_on_the_results": {"notes": ["The plasma frequency is 4.63 eV in the ab plane and 3.93 along c, with a root mean square of 4.41. On their own k-mesh, these sums have 0.62 states per eV and atom at the Fermi level.", "The resistivity times λ is 11.6 × 10⁻¹⁶ Ω m² in the ab plane and 14.2 along c, with a harmonic mean of 12.4."]}, "run_times": {"this_property": ["r²SCAN single point with band energies (8 atoms, 405 k-points, bands at 69 k-points): 17 s on 4 vCPUs (AMD EPYC).", "r²SCAN single point with band energies, 2 runs (8 atoms, 405 k-points): 10 s (bands at 320 k-points) and 11 s (bands at 192 k-points) on 16 vCPUs (AMD EPYC).", "BoltzTraP2, band interpolation and Boltzmann transport, 2 runs (8 atoms, 5 bands): 7 s (69 irreducible k-points) and 7 s (192 irreducible k-points) on 4 vCPUs (AMD EPYC).", "Together these used 7.7 vCPU-minutes."]}}